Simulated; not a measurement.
{"formula": "Pb5Zr3Ti2O15", "space_group": "Cmm2", "property": "orbital make-up of the electronic states", "method": {"name": "r²SCAN, with Löwdin's projections of the states", "program": "our DFT code", "known_error": "In our tests on 61 crystals, our DFT code and VASP agreed within 0.05 eV on a centre and 1 point on a share nine times in ten, but another choice of orbitals often changes a share by 10 to 60% of itself, and typically moves a centre by 0.1 eV, or by 0.3 for an early metal's d and 0.7 for a metal's p."}, "notes": ["Our DFT code projects the states on free atoms' orbitals, made orthogonal by Löwdin's method, and our own script averages over energy, so counts and shares are approximate.", "A shell's centre is the mean energy of the middle 80% of its filled states, over all its element's atoms, and its marks are the means around their 10% and 90% points. Its count includes its share of the bonds, so a formally empty shell has one too.", "What a shell has below the lowest energy that is counted, as in the 2s bands of N, O and F, is left out, so its count can be short.", "Energies are from the valence-band top, and states are counted down to −12 eV, or −17 for Pb 6s. A shell may have gaps between its marks, so its centre is a mean and needn't be a level. Weight in a distant band can pull a mark far out, and the centre too.", "The shares of the highest filled and the lowest empty state are means over any states that are degenerate with them. Those within 0.3 eV can differ, since a flatter band nearby can outweigh that state.", "The rest of the states lies in shells that aren't named, such as most elements' outer s, or in no orbital, as between the atoms. Most metals' empty p shells aren't projected on, so their neighbours' counts and shares take in part of that weight.", "These states are calculated without spin–orbit coupling, which would split Pb 6p.", "The remaining notes are on the crystal's structure and ground state.", "The gap in r²SCAN is typically 20 to 30% too narrow, by our tests."], "values": {"filled_shells": {"Pb 6s": {"electrons_per_atom": 1.8, "centre_eV": -5.69, "lower_mark_eV": -7.4, "upper_mark_eV": -0.9}, "Pb 6p": {"electrons_per_atom": 0.9, "centre_eV": -3.2, "lower_mark_eV": -4.5, "upper_mark_eV": -1.3}, "Zr 4d": {"electrons_per_atom": 1.8, "centre_eV": -3.43, "lower_mark_eV": -5.6, "upper_mark_eV": -1.6}, "Ti 3d": {"electrons_per_atom": 2.0, "centre_eV": -3.34, "lower_mark_eV": -4.9, "upper_mark_eV": -1.7}, "O 2p": {"electrons_per_atom": 4.9, "centre_eV": -2.45, "lower_mark_eV": -4.5, "upper_mark_eV": -0.9}}, "shares_within_0.3_eV_of_the_valence_band_top_percent": {"O 2p": 70, "Pb 6s": 23, "Pb 6p": 5, "Ti 3d": 1, "the rest": 1}, "shares_within_0.3_eV_of_the_conduction_band_bottom_percent": {"Ti 3d": 80, "Zr 4d": 8, "Pb 6p": 6, "O 2p": 4, "the rest": 1}, "shares_of_the_highest_filled_state_percent": {"O 2p": 73, "Pb 6s": 23, "Pb 6p": 3, "the rest": 1}, "shares_of_the_lowest_empty_state_percent": {"Ti 3d": 79, "Zr 4d": 10, "Pb 6p": 9, "the rest": 1}}, "structure": {"cell": {"a": 5.692, "b": 28.485, "c": 4.302}, "sites": [["Pb", "2a", 0, 0, 0], ["Pb", "4e", 0, 0.2032, 0.013], ["Pb", "4e", 0, 0.3966, 0.0047], ["Zr", "2b", 0, 0.5, 0.5669], ["Zr", "4e", 0, 0.1037, 0.5698], ["Ti", "4e", 0, 0.2977, 0.5634], ["O", "2b", 0, 0.5, 0.1097], ["O", "4c", 0.25, 0.25, 0.6584], ["O", "4e", 0, 0.1043, 0.1116], ["O", "4e", 0, 0.2967, 0.157], ["O", "8f", 0.2369, 0.3457, 0.6531], ["O", "8f", 0.2477, 0.0516, 0.6506]], "relaxed_in": "r²SCAN", "starting_structure": "a calculated one from the Materials Project"}, "ground_state": {"method": "r²SCAN", "program": "our DFT code", "energy_above_hull_meV_per_atom": 31, "magnetic_order": "none"}, "notes_on_the_results": {"notes": ["The remaining notes are on the crystal's structure and ground state.", "The crystal's relaxation began in space group Cm with 25 atoms in the primitive cell, and ended within 0.03 Å of the higher symmetry of space group Cmm2."]}, "run_times": {"this_property": ["Our DFT code, r²SCAN single point with density of states (25 atoms, 150 k-points, 1,300-point k-mesh for the density of states): 3.8 min on 16 vCPUs (AMD EPYC)."]}}